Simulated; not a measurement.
{"formula": "VOF2", "space_group": "Cc", "property": "Bader charges", "method": {"name": "r²SCAN+U (U = 1 eV on V), with Bader's analysis of the density", "program": "our DFT code", "known_error": "In our tests on over 100 crystals, our DFT code's and VASP's mean charges of an element differed by 0.01 e in the median, and by about 0.3 e at most, in perchlorates, where our DFT code's match a calculation with all the electrons."}, "notes": ["A Bader charge is not an oxidation state: in a salt it's usually smaller, and in an alloy it also counts how the atoms share the space.", "Our own script averages the atoms' charges, and gives any maximum of the density on a bond between two like atoms of a non-metal or metalloid to those atoms.", "The remaining notes are on the crystal's structure and ground state.", "In our tests on five chlorides and bromides, the gap in r²SCAN with a U was up to 1.5 eV too narrow. We have tested no fluoride, whose gap may be several eV too narrow.", "r²SCAN+U can choose the wrong magnetic order, or give one to a crystal that really has none.", "A U can give moments to a compound with one d electron that really has none, as it does the metal SrVO₃, and VO₂, whose ions really pair."], "structure": {"cell": {"a": 8.864, "b": 5.154, "c": 5.286, "beta": 123.59}, "sites": [["V", "4a", 0, 0.2402, 0], ["O", "4a", 0.2131, 0.1778, 0.2161], ["F", "4a", 0.0024, 0.4365, 0.6895], ["F", "4a", 0.4233, 0.4419, 0.732]], "relaxed_in": "r²SCAN+U (U = 1 eV on V)", "starting_structure": "a calculated one from the Materials Project"}, "values": {"mean_charges_e": {"V": 2.28, "O": -0.86, "F": -0.71}, "mean_basin_volumes_Å3": {"V": 7.1, "O": 15.2, "F": 13.7}}, "ground_state": {"method": "r²SCAN+U", "program": "our DFT code", "energy_above_hull_meV_per_atom": 30, "magnetic_order": "antiferromagnetic"}, "notes_on_the_results": {"notes": ["The remaining notes are on the crystal's structure and ground state.", "The crystal lies 30 meV per atom above another structure of this formula, one from our own calculations in space group Cc too but with its atoms arranged differently."]}, "run_times": {"this_property": ["Our DFT code, r²SCAN+U single point with Bader charges (16 atoms, 192 k-points, spin-polarised): 21 s on 16 vCPUs (Intel Xeon)."]}}